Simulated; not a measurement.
{"formula": "MgCd2Te3", "space_group": "Cc", "property": "doping limits", "method": {"name": "r²SCAN+rVV10 supercells of the charged native defects, at one k-point, corrected for their size, and set against HSE06's band edges", "program": "VASP 6.6.1, with our DFT code for the band edges and the permittivity, and pydefect 0.10.1 for the correction", "known_error": "Where two crystals' limits differed by 0.75 eV or more, the one with the lower value had reached the higher measured carrier density in 26 of 26 p-type pairs, mostly against three oxides, and 36 of 47 n-type ones, and in wide gaps the limits can be too hopeful by 0.7 eV or more."}, "notes": ["The limits are from vacancies of Mg, Cd and Te; interstitial Mg, Cd and Te; the antisites Te on Mg, Te on Cd, Mg on Te and Cd on Te. Net charges are in brackets, with any spin. With its electrons paired, each is taken at its usual charges, or, if it has none, at growing charges of both signs, up to one that is too great for it, and beyond 4 only as far as its ions' full charges lead. Unpaired electrons are tried where one of those states has a level for them. A listed state needn't be the defect's stable one anywhere in the gap, and at a high charge may include carriers that the host traps beside it. The supercell has 48 atoms, and its images lie 12.1 Å apart. There, at one mean-value k-point, away from Γ, VASP relaxed 87 defect structures with PBEsol, and then, with r²SCAN+rVV10, each defect's best at each charge that it held. A relaxation stops, often at its first step in the second functional, once it is predicted to gain under 4 meV more in the first or 8 meV in the second, and that gain is counted. One that runs out of steps may have up to 50 meV left. The size correction (after Kumagai and Oba) uses a static permittivity of 9.1 to 9.2 by axis.", "A limit is the Fermi level at which the first of these native defects costs nothing, and says nothing of whether a dopant dissolves or is shallow.", "The remaining notes are on the crystal's structure and ground state.", "The gap in r²SCAN+rVV10 is typically 20 to 30% too narrow, by our tests.", "With spin–orbit coupling a gap in r²SCAN+rVV10 is usually too narrow, so it needn't be nearer the real one than the gap without."], "caution": "Some of these results are doubtful; see the notes after them.", "structure": {"cell": {"a": 7.946, "b": 13.766, "c": 7.953, "beta": 109.47}, "sites": [["Mg", "4a", 0, 0.0829, 0], ["Cd", "4a", 0.0007, 0.2493, 0.5018], ["Cd", "4a", 0.0013, 0.4166, 0.0012], ["Te", "4a", 0.3715, 0.0836, 0.1244], ["Te", "4a", 0.3776, 0.2522, 0.6251], ["Te", "4a", 0.3784, 0.4189, 0.1291]], "relaxed_in": "r²SCAN+rVV10", "starting_structure": "a calculated one from the Alexandria database"}, "values": {"host_band_gap_eV": 2.15, "p_type_limit_above_valence_band_eV": 0.05, "n_type_limit_below_conduction_band_eV": -0.02, "growth_for_these_limits": "the best for each doping"}, "ground_state": {"method": "r²SCAN+rVV10", "program": "our DFT code", "energy_above_hull_meV_per_atom": 2, "magnetic_order": "none"}, "notes_on_the_results": {"notes": ["Aligned by the mean electrostatic potential, HSE06's valence-band top lies 0.24 eV below r²SCAN+rVV10's, and its conduction-band bottom 0.13 eV above r²SCAN+rVV10's, whose gap is 1.78 eV with the supercell's settings. These values leave out spin–orbit coupling, which narrows the ground state's gap by 0.26 eV. The chemical potentials are bounded by the crystal's competing phases, calculated in our DFT code with r²SCAN+rVV10 at 0 K. Any lower form of its own formula is ignored. These energies put the crystal 2 meV per atom above its competing phases of other formulas, which is within the functional's error, so it is taken as level with them, which narrows the chemical potentials' range or fixes them.", "p-type limit: 0.05 eV, counted from the valence-band top into the gap. With the Fermi level there, interstitial Mg (2+) costs nothing. By HSE06's edges that is too near the edge to tell whether p-type doping is hindered. This is with chemical potentials, counted from the elements at 0 K, of −1.97 eV for Mg, −0.95 eV for Cd and −0.09 eV for Te, in equilibrium with solid CdTe from the Materials Project, solid MgTe from the Materials Project and solid MgTe₂ from the Materials Project.", "In that growth, with the Fermi level at the valence-band top, the formation energies, in the order in which the donors would pin it, are −0.09 eV for interstitial Mg (2+), 0.09 eV for interstitial Cd (2+), 0.78 eV for Te on Mg (2+), 0.89 eV for Te on Cd (2+), 0.99 eV for the Te vacancy (2+), 2.63 eV for Mg on Te (4+), 2.68 eV for Cd on Te (4+), 2.54 eV for Cd on Te (3+, spin 1/2), 2.88 eV for Mg on Te (3+, spin 1/2), 1.07 eV for Te on Mg (+, spin 1/2), 1.11 eV for Te on Cd (+, spin 1/2), 2.22 eV for Cd on Te (2+), 2.80 eV for Mg on Te (2+), 1.64 eV for interstitial Cd (+, spin 1/2), 3.15 eV for Cd on Te (+, spin 1/2) and 4.25 eV for Mg on Te (+, spin 1/2). Where a defect costs more at a greater charge, by these energies it never takes that charge with the Fermi level in the gap. Interstitial Mg (2+) has 4 Te at 2.80 to 2.82 Å, 4 Cd at 3.37 to 3.40 Å and 2 Mg at 3.41 Å.", "n-type limit: −0.02 eV, counted from the conduction-band bottom into the gap, and so inside the band. Only with the Fermi level there would the Mg vacancy (2−) cost nothing. By HSE06's edges that is too near the edge to tell whether n-type doping is hindered. This is with chemical potentials, counted from the elements at 0 K, of −1.03 eV for Mg, 0.00 eV for Cd and −1.03 eV for Te, in equilibrium with elemental Cd, solid CdTe from the Materials Project and solid MgTe from the Materials Project.", "In that growth, with the Fermi level at the conduction-band bottom, the formation energies, in the order in which the acceptors would pin it, are 0.04 eV for the Mg vacancy (2−), 0.15 eV for the Cd vacancy (2−), 1.42 eV for the Te vacancy (2−), 2.23 eV for the Te vacancy (3−, spin 1/2), 3.90 eV for Cd on Te (4−), 2.03 eV for Cd on Te (2−), 3.08 eV for Cd on Te (3−, spin 1/2), 4.59 eV for Mg on Te (4−), 3.78 eV for Mg on Te (3−, spin 1/2), 2.79 eV for Mg on Te (2−), 1.56 eV for the Mg vacancy (−, spin 1/2), 1.68 eV for the Cd vacancy (−, spin 1/2), 1.75 eV for the Te vacancy (−, spin 1/2), 3.51 eV for interstitial Te (2−), 2.19 eV for Cd on Te (−, spin 1/2), 2.94 eV for Mg on Te (−, spin 1/2) and 3.69 eV for interstitial Te (−, spin 1/2). Where a defect costs more at a greater charge, by these energies it never takes that charge with the Fermi level in the gap. For a lower form of interstitial Te (2−) and a lower form of Cd on Te (4−) there is only a rough estimate from PBEsol, by which each would pin the Fermi level later. Around the Mg vacancy (2−), its 4 nearest Te (at first 2.78 Å away) move about 0.3 Å inwards.", "Te on Mg (4+), Te on Mg (3+), Te on Cd (4+) and Te on Cd (3+) are left out, since each doesn't hold that charge here, and takes electrons from the valence band or from distant atoms. Whether a defect holds a charge was tested only in PBEsol or r²SCAN, so a state that is left out might be held with the Fermi level between r²SCAN's band edge and HSE06's. The p-type limit lies beyond r²SCAN's own band edge, so such a state could pin the Fermi level sooner. A hole or an electron in a wide orbital that is made of a band's own states is taken to move with that band's edge from r²SCAN to HSE06. The formation energies above include that change, which is 0.24 eV for the Mg vacancy (−, spin 1/2) and 0.24 eV for the Cd vacancy (−, spin 1/2)."]}, "run_times": {"this_property": ["Our DFT code, r²SCAN single point, 2 runs (12 atoms): 16 s (3×3×3 k-mesh) and 43 s (96 k-points) on 4 vCPUs (Intel Xeon 6975P-C).", "Our DFT code, r²SCAN single point with band energies, 3 runs (12 atoms): from 18 s (3×3×3 k-mesh, bands at 5 k-points) to 40 s (3×3×3 k-mesh, bands at 80 k-points) on 4 vCPUs, summing to 88 s.", "Our DFT code, HSE06 single point (12 atoms, 3×3×3 k-mesh): 2.4 min on 16 vCPUs (AMD EPYC).", "Our DFT code, r²SCAN DFPT Γ-point phonons, permittivity and Born charges with their ground state (12 atoms, 36 k-points, 180-point k-mesh for the density and further k-points of its own for the field's response): 11 s on one H100 GPU.", "pydefect, finite-size charge corrections, 120 runs: 1 to 4 s each on 4 vCPUs (AMD EPYC), summing to 5.6 min.", "Its runs, timed or not, include those on the perfect crystal, and any on an element, but not those behind its hull of competing phases."]}}